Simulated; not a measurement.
{"material": "an amorphous solid of 20.0% Ge, 8.0% Se, 72.0% Te by atoms", "nominal_atomic_percent": {"Ge": 20.0, "Se": 8.0, "Te": 72.0}, "how_its_cells_were_made": "A learned potential (a NEP) cooled 6 melts of about 100 atoms (starting temperature 1200 K) at 0.7 K/ps, under 0.3 GPa, and another, PET-MAD, annealed them. VASP, in r²SCAN+rVV10 without spin, then relaxed each glass's atoms and volume at 0 K. The melts were cooled under a load, which was chosen to bring six trial glasses near their measured densities. So fast a quench leaves more disorder than a real glass has, and the composition may really crystallise or unmix.", "cell": "Number 2 of 6. One cell's values scatter about the glass's.", "atoms_in_the_cell": {"Ge": 20, "Se": 8, "Te": 72}, "structure": {"method": "A learned potential's quench, last relaxed in r²SCAN+rVV10 by our DFT code.", "cubic_cell_side_angstrom": 15.224, "positions_angstrom": {"Ge": [[2.96, 3.38, 13.71], [9.38, 12.48, 0.92], [10.13, 5.39, 13.57], [8.24, 13.95, 10.97], [0.52, 6.66, 5.74], [15.2, 2.51, 12.17], [11.19, 10.78, 3.57], [10.15, 10.29, 8.33], [3.4, 9.88, 15.16], [13.68, 1.99, 0.19], [7.91, 14.43, 0.35], [0.41, 8.71, 1.5], [6.12, 0.33, 5.95], [14.54, 3.73, 4.8], [7.44, 12.67, 7.79], [13.51, 0.86, 3.86], [14.74, 9.16, 12.87], [13.09, 11.74, 10.17], [6.94, 9.87, 0.25], [7.46, 6.03, 0.35]], "Se": [[15.15, 1.53, 5.48], [13.81, 0.89, 13.21], [5.88, 13.16, 6.07], [8.51, 10.86, 6.69], [2.22, 1.64, 12.29], [9.1, 11.92, 3.21], [9.05, 10.63, 14.66], [7.0, 0.44, 12.07]], "Te": [[10.37, 13.67, 12.52], [5.34, 4.74, 1.19], [11.68, 8.55, 7.06], [3.26, 10.99, 11.03], [6.54, 0.48, 2.19], [2.05, 0.81, 1.83], [2.02, 1.4, 8.74], [2.26, 6.84, 7.65], [9.26, 3.14, 10.42], [9.32, 9.08, 10.58], [3.16, 10.44, 3.64], [6.57, 1.37, 8.34], [14.43, 13.85, 10.85], [12.57, 10.18, 1.41], [13.74, 5.29, 6.71], [11.68, 7.53, 1.27], [11.21, 3.34, 12.32], [2.76, 14.11, 3.82], [7.76, 6.42, 12.99], [1.39, 10.43, 5.9], [3.94, 3.32, 8.4], [2.81, 7.87, 2.51], [1.84, 12.63, 8.62], [4.38, 7.36, 6.01], [10.29, 8.57, 4.71], [11.75, 7.09, 10.54], [2.45, 12.07, 13.6], [12.64, 3.23, 3.09], [1.42, 11.71, 1.98], [5.68, 11.9, 1.31], [9.61, 4.58, 0.77], [14.93, 11.78, 13.55], [7.43, 8.03, 2.07], [10.48, 2.7, 6.49], [7.54, 5.79, 5.85], [14.83, 4.8, 13.37], [8.89, 14.86, 8.43], [11.41, 12.58, 8.4], [6.57, 11.99, 10.17], [11.85, 13.26, 0.53], [1.14, 3.64, 0.35], [7.88, 7.16, 9.11], [11.1, 0.73, 0.91], [3.83, 14.51, 9.15], [11.61, 11.02, 12.17], [14.71, 15.02, 1.67], [1.55, 8.03, 14.2], [4.99, 4.85, 4.98], [11.87, 7.38, 13.49], [13.1, 12.15, 4.8], [3.89, 1.25, 5.03], [9.05, 0.93, 13.94], [5.21, 4.0, 10.84], [11.69, 14.51, 4.88], [1.19, 9.09, 10.72], [14.43, 3.13, 9.69], [5.33, 7.85, 9.83], [0.36, 13.91, 6.69], [14.37, 5.81, 10.48], [14.81, 8.84, 4.58], [14.57, 9.97, 8.78], [10.57, 4.65, 8.51], [3.4, 5.51, 12.21], [13.74, 15.16, 8.54], [5.94, 13.47, 14.18], [8.08, 1.1, 4.39], [14.12, 6.41, 2.17], [4.72, 10.07, 8.35], [1.41, 5.04, 3.87], [9.7, 4.65, 4.65], [5.17, 2.53, 14.81], [5.49, 9.03, 13.53]]}}, "density": {"method": "The volume that VASP's r²SCAN+rVV10 gave after the learned potential's quench.", "known_error": "It was about 4% under the measured density in 32 chalcogenide glasses and films.", "g_per_cm3": 5.3}, "thermal_conductivity": {"method": "Calculated by the harmonic theory of Allen and Feldman, in r²SCAN+rVV10 without spin, by our plane-wave PAW DFT code. That relaxed the cell's atoms again at its volume, to 0.003 eV/Å, and found its force constants by perturbation theory, at 300 eV and Γ. They were interpolated to 4×4×4 wavevectors, with the long-ranged forces of the Born charges. A mode's diffusivity sums its couplings to the others by the heat flux, and we gave that sum's delta function a Gaussian's standard deviation of 0.27 meV, which is four spacings of the lower half of the modes. The modes have Bose–Einstein statistics, and the structure is frozen at every temperature. Anharmonicity, the long free paths of sound waves, any electrons' heat and a film's interfaces are left out.", "known_error": "It usually reads low, and it failed its check on changes. For about 35 chalcogenide glasses and films at room temperature, it gave a median of about 0.75 of the measured value, and 0.6 to 1.15 for eight in ten. Most bulk selenides read about 0.7, as did Ge₂Sb₂Te₅, the best-measured film, while one laboratory's films and two Te-rich glasses mostly read high. It followed the changes among bulk Ge–Ga–Se glasses, but among like tellurides it did worse than assuming none. Other temperatures are unchecked, and many such glasses soften or crystallise below 600 K.", "at_300_k_w_per_m_k": 0.12, "along_x_y_and_z_at_300_k_w_per_m_k": [0.114, 0.117, 0.129], "by_temperature_w_per_m_k": {"100 K": 0.114, "150 K": 0.118, "200 K": 0.119, "250 K": 0.12, "300 K": 0.12, "400 K": 0.121, "500 K": 0.121, "600 K": 0.121}}, "dielectric_response": {"method": "Perturbation theory in r²SCAN+rVV10 by our DFT code, on one shifted k-point, with the ions' part from the harmonic modes at Γ. One soft mode can dominate that part in a cell.", "known_error": "These weren't checked against measurements, and defect levels in a quenched cell's gap can inflate them. In 99 chalcogenide cells the electronic constant was a median 6% above that of a method in VASP, and the static one 9%. In this cell, the program warned that the k-points may be too few for this response.", "electronic_dielectric_constant": 14.9, "static_dielectric_constant": 29.6, "mean_born_charges_e": {"Ge": 2.23, "Se": -1.78, "Te": -0.42}}, "run_times": ["r²SCAN+rVV10 relaxation, perturbation theory with a field and Allen–Feldman sums in our DFT code (100 atoms): 3,130 s on 16 vCPUs (AMD EPYC)."]}